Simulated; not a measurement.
{"formula": "Ag4Zn5Al2", "space_group": "P2/m", "property": "Bader charges", "method": {"name": "r²SCAN, with Bader's analysis of the density", "program": "our DFT code", "known_error": "In our tests on over 100 crystals, our DFT code's and VASP's mean charges of an element differed by 0.01 e in the median, and by about 0.3 e at most, in perchlorates, where our DFT code's match a calculation with all the electrons."}, "notes": ["Sites are numbered by element in the order of the structure's list, and are given only where an element's atoms differ by 0.05 e or more.", "A Bader charge is not an oxidation state: in a salt it's usually smaller, and in an alloy it also counts how the atoms share the space.", "Our own script averages the atoms' charges, and gives any maximum of the density on a bond between two like atoms of a non-metal or metalloid to those atoms.", "Electrons between the atoms, as in an electride, count as an atom's unless the density has a maximum there."], "structure": {"cell": {"a": 7.518, "b": 2.756, "c": 8.678, "beta": 90.32}, "sites": [["Ag", "2m", 0.2614, 0, 0.8671], ["Ag", "2m", 0.2613, 0, 0.3831], ["Zn", "1b", 0, 0.5, 0], ["Zn", "2n", 0.0461, 0.5, 0.653], ["Zn", "2n", 0.3736, 0.5, 0.1182], ["Al", "2n", 0.4104, 0.5, 0.6339]], "relaxed_in": "r²SCAN", "starting_structure": "a calculated one from the Alexandria database"}, "values": {"mean_charges_e": {"Ag": -0.56, "Zn": 0.15, "Al": 0.76}, "charges_of_unlike_sites_e": {"Zn1": 0.24, "Zn2": 0.13, "Zn3": 0.11}, "mean_basin_volumes_Å3": {"Ag": 19.3, "Zn": 15.7, "Al": 12.2}}, "ground_state": {"method": "r²SCAN", "program": "our DFT code", "energy_above_hull_meV_per_atom": 94, "magnetic_order": "none"}, "run_times": {"this_property": ["Our DFT code, r²SCAN single point with Bader charges (11 atoms, 480 k-points): 28 s on 16 vCPUs (Intel Xeon)."]}}